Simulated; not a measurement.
{"formula": "Tl3Dy3PaS8", "space_group": "R-3m", "property": "magnetic ground state among collinear orders", "method": {"name": "r²SCAN+rVV10", "program": "our DFT code", "known_error": "On compounds of Ce, Yb and the actinides in our tests, it told rightly whether a magnet has a net moment or is an antiferromagnet in 29 of 41, and gave moments to 30 of 43 that have no magnetic order. Its competing phases and elements may have used any of our builds. Put on one zero, their energies agreed within 0.13 meV per atom in nine of ten, but about one magnetic run in fifty ended in another state."}, "notes": ["The moments are spins alone, and a site's is that within a sphere whose radius is about 0.4 of its atom's shortest bond.", "The values with spin–orbit coupling rest on a further run, with no atom moved and the spins started along c. All the others leave it out. That run, and the one without it on the same k-points, are VASP's in r²SCAN, since our DFT code can't add it with our PAW files that hold 4f electrons in the core. VASP's hold them there too.", "Few compounds of Pa have been made, so a missing competing phase is likelier than usual.", "Dy is calculated as trivalent, with its 4f electrons held in the core, so their moment and levels are left out. Its PAW file is pslibrary's, regenerated with an added f projector that was set by agreement with VASP.", "A partly filled 5f shell has several states in r²SCAN, and a calculation can end in one that is up to 0.1 eV per atom above the lowest, with another gap and another ranking of the magnetic orders.", "The moments on protactinium are the spins alone, without the orbital moment, which opposes the spin and is usually as large or larger. The real moments on protactinium, and their order, may be quite different, or they may vanish."], "caution": "Some of these results are doubtful; see the notes after them.", "values": {"magnetic_order_without_4f_moments": "ferromagnetic", "kind_of_order_is_decided_in_this_method": false, "net_moment_without_4f_moments_μB_per_formula_unit": 1.0, "magnetisation_without_4f_moments_T": 0.028, "site_moments_without_4f_moments_μB": {"Pa": 0.89}, "list_of_orders": [{"order": "spins opposed in 2/3 of the Pa–Pa pairs at 7.99 Å and 2/3 at 8.78 Å", "energy_meV_per_magnetic_atom": -0.5}, {"order": "spins opposed in 2/3 of the Pa–Pa pairs at 7.99 Å and 1/3 at 8.78 Å", "energy_meV_per_magnetic_atom": -0.4}, {"order": "spins opposed in 1/3 of the Pa–Pa pairs at 7.99 Å and 1/3 at 8.78 Å", "energy_meV_per_magnetic_atom": -0.3}, {"order": "parallel spins", "energy_meV_per_magnetic_atom": 0}]}, "structure": {"cell": {"a": 7.993, "c": 22.4}, "sites": [["Tl", "9d", 0.5, 0, 0.5], ["Dy", "9e", 0.5, 0, 0], ["Pa", "3a", 0, 0, 0], ["S", "6c", 0, 0, 0.2674], ["S", "18h", 0.1662, 0.8338, 0.066]], "relaxed_in": "r²SCAN+rVV10", "starting_structure": "a calculated one from the Alexandria database"}, "ground_state": {"method": "r²SCAN+rVV10", "program": "our DFT code", "energy_above_hull_meV_per_atom": 31}, "notes_on_the_results": {"notes": ["By their coarse meshes of k-points, the list's energies can be several meV off.", "The magnetic order is undecided, since the lowest states are too close to rank with confidence. One of them has opposed spins and no net moment, and the values are for another.", "This is the lowest state found from six collinear starts. The list's distances and energies, per Pa, are from rougher runs with fewer k-points, on the structure relaxed from parallel spins. With the full k-points, and relaxed only where that promised a gain, the best other state lies 0.1 meV per Pa higher. The gap depends on the order: in r²SCAN+rVV10 and on the same k-points, another state, with opposed spins and no net moment, has a gap that is 0.06 eV wider. The list leaves out further states, from +279 up.", "r²SCAN puts the filled 5f levels of protactinium too high and the empty ones too low, so the real gap may be much wider than r²SCAN's. The ground state leaves out spin–orbit coupling, which may narrow or close its gap.", "A further run in VASP shows that spin–orbit coupling may open, close or invert a gap in the ground state."]}}